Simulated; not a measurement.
{"formula": "YScPt6", "space_group": "P4/mmm", "property": "optical response and colour of a metal", "method": {"name": "r²SCAN", "program": "dft", "known_error": "In our tests on 21 metals, its reflectance near 633 nm missed the measured one by 4 percentage points in the median, but by 19 to 28 in copper, TiN and AuAl₂, and in an earlier test by 38 in VN."}, "notes": ["The spectrum is that of independent particles, without local fields or spin–orbit coupling. The free electrons' damping isn't calculated, but taken as 0.1 eV. The transitions between bands are smeared by 0.1 eV, and their lifetimes, which would smooth peaks and dips, are left out.", "A reflectance is a flat surface's at normal incidence, and the colour is that of its mirror reflection in daylight. They and ε are means over polarisations. The film is free-standing and has that mean ε, and the sunlight is AM1.5G. The sphere is far smaller than the wavelength, and a value for a range is a mean over photon energy.", "The lowest plasmon is taken as the first energy at which ε₁ rises through zero with an ε₂ under 2, or under 5 if that zero is sharp. The strongest peak of energy loss can lie far higher. Over 8 eV ε₁ often grazes zero, so the plasmon can be many eV wide, and another zero could have counted. Its energy hasn't been tested against measurement."], "values": {"unscreened_plasma_energy_of_free_electrons_eV": 4.66, "least_unscreened_plasma_energy_over_polarisations_eV": 4.33, "polarisation_of_plasmon_and_onset": "across c", "lowest_plasmon_eV": 12.38, "interband_onset_eV": null, "reflectance_percent": {"450 nm": 64, "550 nm": 61, "633 nm": 53, "650 nm": 52}, "permittivity_at_633_nm": {"ε1": 22, "ε2": 24}, "interband_ε2": {"0.5 eV": 18, "0.75 eV": 19, "1 eV": 21, "1.25 eV": 23, "1.5 eV": 16, "2 eV": 26, "3 eV": 22, "5 eV": 11}, "colour_CIELAB": {"L*": 82, "a*": -4, "b*": -4, "C*": 5}, "sunlight_absorbed_by_an_opaque_piece_percent": 43, "daylight_through_a_10_nm_film_percent": 11, "width_of_hyperbolic_range_eV": 0.0, "absorption_of_a_small_sphere_in_water_um2_per_um3": {"400 to 700 nm": 7.6, "700 to 1350 nm": 4.8}, "mean_interband_ε2_from_800_to_2500_nm": 20}, "structure": {"cell": {"a": 4.041, "c": 8.07}, "sites": [["Y", "1a", 0, 0, 0], ["Sc", "1b", 0, 0, 0.5], ["Pt", "1c", 0.5, 0.5, 0], ["Pt", "1d", 0.5, 0.5, 0.5], ["Pt", "4i", 0, 0.5, 0.2595]], "relaxed_in": "r²SCAN", "starting_structure": "a calculated one from the Alexandria database"}, "ground_state": {"method": "r²SCAN", "program": "dft", "energy_above_hull_meV_per_atom": 6, "magnetic_order": "none"}, "notes_on_the_results": {"notes": ["The free electrons' plasma energy is 4.66 eV (4.8 across c and 4.3 along c). The plasmon is given for light polarised across c, where the crystal conducts best. That polarisation's ε₁ first rises through zero at 0.89 eV, but with an ε₂ of 20 that is too damped to count as a plasmon. The lowest zero that is sharp, or has little loss, is the plasmon at 12.38 eV.", "Up to 8 eV, the mean ε₂ of the transitions between bands has local peaks of 29 at 1.1 eV, 41 at 2.3 eV and 15 at 4.6 eV. For light polarised across c, the ε₂ of the transitions between bands is already over 1 at 0.3 eV, the lowest energy that is looked at, so no onset is given. A clear window, in which it stays under 1 just above the plasmon, is looked for only where the plasmon lies under 5 eV.", "Between 0.5 and 5 eV, a small sphere of it in water absorbs with its most prominent peak at 3.92 eV, where its cross-section for each volume is 43 μm² per μm³ and ε is −2.3 + 9.2i for the polarisation that absorbs most. The sphere's plasmon needs ε₁ near −3.5 and a small ε₂.", "From 2.45 eV to 2.51 eV, ε₁ is negative for one polarisation and positive for another. But to count as hyperbolic it has to be larger in size than ε₂ in both, and no such range is 0.05 eV wide. Within that stretch it comes nearest at 2.48 eV, where ε is −1.1 + 36i across c and 1.4 + 37i along c."]}, "run_times": {"this_property": ["r²SCAN single point with independent-particle optics (8 atoms, 486 k-points, 146 bands, k·p interpolation between the k-points): 2.2 min on 4 vCPUs (AMD EPYC)."]}}